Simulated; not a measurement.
{"formula": "Mg2Si", "space_group": "P4/nmm", "property": "plasma frequency and Fermi velocity", "method": {"name": "r²SCAN", "program": "The DFT code and BoltzTraP2 26.3.1", "known_error": "In our tests on 28 metals, its plasma frequencies missed the measured ones by 13% in the median and were mostly too high, most of all in the magnets Fe and FeSn, at 1.7 and 2.6 times the measured."}, "notes": ["BoltzTraP2 interpolated the bands from 168 irreducible k-points. The sums over the Fermi surface are at 300 K, without spin–orbit coupling. The plasma frequency is Drude's, unscreened. All electrons are taken to have one mean free path λ, which isn't calculated. Correlations that make electrons heavier are left out."], "structure": {"origin_choice": 2, "cell": {"a": 4.171, "c": 6.874}, "sites": [["Mg", "2a", 0.75, 0.25, 0], ["Mg", "2c", 0.25, 0.25, 0.3582], ["Si", "2c", 0.25, 0.25, 0.7463]], "relaxed_in": "r²SCAN", "starting_structure": "a calculated one from the Materials Project"}, "values": {"plasma_frequency_eV": 3.86, "rms_fermi_velocity_1e5_m_per_s": 6.33, "resistivity_times_mean_free_path_1e-16_ohm_m2": 22.7, "lowest_plasma_frequency_eV": 2.88, "highest_plasma_frequency_eV": 4.26, "resistivity_times_mean_free_path_along_best_axis_1e-16_ohm_m2": 19.1, "resistivity_times_mean_free_path_along_worst_axis_1e-16_ohm_m2": 36.1}, "ground_state": {"method": "r²SCAN", "program": "dft", "energy_above_hull_meV_per_atom": 128, "magnetic_order": "none"}, "notes_on_the_results": {"notes": ["The plasma frequency is 4.26 eV in the ab plane and 2.88 along c, with a root mean square of 3.86. On their own k-mesh, these sums have 0.28 states per eV and atom at the Fermi level.", "The resistivity times λ is 19.1 × 10⁻¹⁶ Ω m² in the ab plane and 36.1 along c, with a harmonic mean of 22.7.", "The remaining notes are on the crystal's structure and ground state.", "The crystal lies 128 meV per atom above another structure of this formula, a measured one (COD 1537740) in space group Fm-3m."]}, "run_times": {"this_property": ["r²SCAN single point with band energies, 2 runs (6 atoms, 384 k-points): 8 s (bands at 75 k-points) and 11 s (bands at 168 k-points) on 4 vCPUs (AMD EPYC).", "r²SCAN single point with band energies (6 atoms, 384 k-points, bands at 320 k-points): 6 s on 16 vCPUs (AMD EPYC).", "BoltzTraP2, band interpolation and Boltzmann transport, 2 runs (6 atoms, 5 bands): 8 s (75 irreducible k-points) and 8 s (168 irreducible k-points) on 4 vCPUs (AMD EPYC).", "Together these used 3.9 vCPU-minutes."]}}